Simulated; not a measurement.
{"formula": "Co2GeO4", "space_group": "R-3m", "property": "phonon spectrum", "method": {"name": "harmonic phonons by finite displacements in r²SCAN+U", "program": "The DFT code for the forces and phonopy 4.13 for the interpolation, with our own scripts for the force constants and sums", "known_error": "In our tests of r²SCAN on magnetic insulators, mostly with a U, the highest optical frequency at Γ, without any longitudinal shift, was typically 1% from the measured one and at worst 35% (17 crystals), and the entropy, which lacks the spins' part, up to 22% too low (4)."}, "notes": ["The force constants are from frozen waves at 6 distinct wavevectors, on a superlattice that is at least 11 Å across.", "Its magnetic state has less symmetry than its space group, as has any distortion that comes with it, which can split modes, and where it makes two kinds of one named point, the softer is listed.", "The LO–TO splitting is from Born charges and ε∞ found by perturbation theory with PBEsol+U, on the crystal as relaxed in PBEsol+U, with a U of 3.32 eV on Co, so the longitudinal modes and the highest frequency are less sure than the rest.", "The sums over the modes are given whether or not the crystal survives to each temperature, and leave out anharmonicity, thermal expansion and the spins' part.", "An instability between the calculated wavevectors could be missed, as could a weak one to a uniform strain.", "The Debye temperature is that of a Debye spectrum with the same mean frequency, and can lie far from the usual one, which rests on the sound waves.", "The dispersion's lines are in the reciprocal axes of the conventional cell, and run from Γ up to the wave that doubles the primitive cell. A point with * is interpolated, which is least sure for the lowest branches, and can make a real mode imaginary. At ζ = 0 the longitudinal modes have their shift for that direction. The moments make some equivalent directions unlike. Each line is only one of those, and its indices don't say which.", "Wavevectors q are in the reciprocal axes of the conventional cell.", "The remaining notes are on the crystal's structure and ground state.", "In our tests on oxides, the gap in r²SCAN with a U missed measured ones by 0.5 eV on average, and was about as often too wide as too narrow.", "r²SCAN+U can choose the wrong magnetic order, or give one to a crystal that really has none.", "With a U, an order of the d orbitals can distort a crystal far more than it really does."], "caution": "Some of these results are doubtful; see the notes after them.", "values": {"has_imaginary_modes": false, "highest_frequency_cm-1": 764, "optical_frequencies_at_gamma_cm-1": [138, 145, 158, 180, 184, 186, 204, 204, 205, 207, 209, 276, 286, 292, 295, 308, 312, 314, 314, 315, 381, 385, 389, 398, 398, 401, 474, 476, 476, 479, 489, 639, 644, 648, 649, 652, 653, 722, 745], "frequencies_at_zone_boundary_cm-1": {"q = (1/2, 0, 1/2)": [110, 111, 113, 113, 135, 160, 164, 182, 193, 197, 212, 233, 234, 244, 253, 279, 280, 309, 327, 338, 339, 352, 358, 360, 376, 382, 387, 389, 459, 465, 480, 482, 483, 488, 641, 646, 648, 653, 682, 704, 737, 755], "q = (0, 0, 3/2)": [113, 113, 115, 117, 153, 167, 167, 176, 182, 186, 217, 228, 236, 243, 252, 285, 286, 308, 312, 336, 337, 351, 358, 364, 379, 388, 389, 390, 457, 457, 479, 481, 484, 493, 640, 644, 644, 648, 687, 710, 734, 764], "q = (0, 1/2, 1)": [124, 125, 130, 142, 167, 168, 182, 184, 186, 190, 210, 212, 233, 239, 264, 265, 286, 286, 296, 305, 364, 367, 373, 374, 386, 392, 420, 428, 434, 440, 467, 474, 487, 495, 632, 640, 650, 659, 713, 717, 732, 733]}, "dispersion_cm-1": {"(ζ, 0, 0)": {"ζ = 0": [0, 0, 0, 138, 145, 158, 180, 184, 189, 204, 204, 205, 207, 209, 276, 286, 292, 295, 310, 314, 315, 315, 329, 381, 385, 389, 398, 401, 458, 474, 476, 477, 479, 489, 639, 645, 648, 652, 653, 722, 736, 745], "ζ = 3/4*": [98, 110, 139, 152, 156, 159, 162, 176, 179, 187, 189, 215, 236, 268, 272, 273, 276, 307, 312, 333, 335, 346, 353, 368, 375, 381, 399, 411, 456, 457, 476, 479, 483, 494, 639, 642, 644, 651, 692, 717, 729, 755], "ζ = 3/2": [124, 125, 130, 142, 167, 168, 182, 184, 186, 190, 210, 212, 233, 239, 264, 265, 286, 286, 296, 305, 364, 367, 373, 374, 386, 392, 420, 428, 434, 440, 467, 474, 487, 495, 632, 640, 650, 659, 713, 717, 732, 733]}, "(ζ, ζ, 0)": {"ζ = 0": [0, 0, 0, 138, 145, 158, 180, 185, 189, 204, 204, 205, 207, 209, 276, 286, 292, 295, 310, 313, 314, 315, 330, 381, 385, 389, 398, 400, 459, 474, 476, 477, 479, 489, 639, 645, 648, 652, 653, 722, 736, 745], "ζ = 1/3*": [126, 127, 137, 144, 153, 156, 169, 176, 179, 185, 213, 224, 241, 250, 258, 270, 278, 290, 323, 328, 351, 354, 360, 365, 378, 385, 410, 425, 445, 454, 477, 479, 482, 487, 638, 642, 646, 655, 704, 720, 723, 745], "ζ = 1/2": [124, 127, 136, 143, 169, 169, 181, 183, 184, 189, 211, 213, 236, 240, 263, 263, 284, 284, 299, 303, 368, 371, 373, 376, 389, 392, 424, 427, 433, 436, 468, 472, 486, 491, 636, 638, 651, 655, 715, 718, 731, 733]}, "(0, 0, ζ)": {"ζ = 0": [0, 0, 0, 138, 145, 158, 182, 184, 186, 204, 204, 205, 207, 209, 276, 286, 292, 307, 311, 314, 315, 315, 324, 381, 385, 389, 398, 401, 461, 474, 476, 476, 479, 489, 639, 644, 648, 649, 653, 721, 745, 745], "ζ = 3/4*": [60, 60, 122, 146, 150, 155, 172, 174, 177, 179, 187, 210, 236, 240, 291, 292, 293, 295, 314, 318, 322, 329, 330, 378, 388, 389, 390, 397, 464, 465, 471, 480, 483, 493, 639, 644, 646, 648, 666, 721, 736, 757], "ζ = 3/2": [113, 113, 115, 117, 153, 167, 167, 176, 182, 186, 217, 228, 236, 243, 252, 285, 286, 308, 312, 336, 337, 351, 358, 364, 379, 388, 389, 390, 457, 457, 479, 481, 484, 493, 640, 644, 644, 648, 687, 710, 734, 764]}}, "density_of_states": {"bin_width_cm-1": 40, "percent_of_modes": [0, 1, 3, 9, 12, 6, 7, 8, 7, 10, 3, 9, 5, 0, 0, 2, 8, 4, 5, 0]}, "mean_frequency_cm-1": 368, "mean_frequency_by_element_cm-1": {"Co": 217, "Ge": 292, "O": 463}, "debye_temperature_of_the_mean_frequency_K": 707, "widest_gap_cm-1": 137, "branch_groups": [{"branches": 34, "range_cm-1": [0, 495], "kinetic_energy_percent": {"O": 50, "Co": 35, "Ge": 15}}, {"branches": 8, "range_cm-1": [632, 764], "kinetic_energy_percent": {"O": 88, "Ge": 11}}], "zero_point_energy_meV_per_atom": 68.5, "vibrational_free_energy_meV_per_atom": {"50 K": 68, "100 K": 67, "200 K": 60, "298 K": 45, "600 K": -35, "1000 K": -198}, "vibrational_entropy_J_per_K_mol_atoms": {"50 K": 0.6, "100 K": 3.5, "200 K": 10.9, "298 K": 17.7, "600 K": 32.6, "1000 K": 44.7}, "isochoric_heat_capacity_J_per_K_mol_atoms": {"50 K": 1.9, "100 K": 6.9, "200 K": 14.8, "298 K": 18.9, "600 K": 23.1, "1000 K": 24.2}, "isochoric_specific_heat_at_298_K_J_per_g_K": 0.52, "mean_on_site_force_constant_N_per_m": {"Co": 191, "Ge": 506, "O": 228}, "rms_displacement_along_one_axis_at_298_K_Å": {"Co": 0.068, "Ge": 0.058, "O": 0.072}, "rms_displacement_along_one_axis_at_0_K_Å": {"Co": 0.039, "Ge": 0.033, "O": 0.053}, "rms_displacement_by_axis_at_298_K_Å": {"Co": {"c": 0.069, "perpendicular to c": 0.067}, "Ge": {"c": 0.058, "perpendicular to c": 0.058}, "O": {"c": 0.072, "perpendicular to c": 0.072}}}, "measured": ["The measured highest Raman-active phonon that isn't an LO mode is 760 cm⁻¹, at 300 K, by Raman scattering, on a polycrystal (Pramanik et al., arXiv:2012.13310, 2020).", "A measured frequency includes anharmonicity, which a harmonic one leaves out, and a mode that the measurement doesn't see can lie higher.", "Measured on GeCo2O4 (cubic normal spinel, Fd-3m): highest zone-centre phonon 760 cm⁻¹ (ceramic, 300 K, micro-Raman)."], "structure": {"cell": {"a": 5.897, "c": 14.423}, "sites": [["Co", "3a", 0, 0, 0], ["Co", "9d", 0.5, 0, 0.5], ["Ge", "6c", 0, 0, 0.3756], ["O", "6c", 0, 0, 0.2525], ["O", "18h", 0.1645, 0.8355, 0.5833]], "relaxed_in": "r²SCAN+U (U = 2.3 eV on Co)", "starting_structure": "a calculated one from the Materials Project"}, "ground_state": {"method": "r²SCAN+U", "program": "dft", "energy_above_hull_meV_per_atom": 0, "magnetic_order": "antiferromagnetic"}, "notes_on_the_results": {"notes": ["The optical frequencies at Γ are without the shift of the longitudinal modes, which takes none above the highest.", "The zone's boundary is listed only where a wave doubles the cell. The softest mode there has 42% of its kinetic energy on Co, 38% on Ge and 20% on O, and moves the atoms mostly along c. Co moves furthest.", "The forces are those of its calculated antiferromagnetic order at 0 K.", "Its d or f orbitals are ordered, and how its modes split depends on which of their states the search found.", "The remaining notes are on the crystal's structure and ground state.", "The crystal's structure is within 0.1 Å of space group Fd-3m.", "The crystal's relaxation began in space group Fd-3m with 14 atoms in the primitive cell, and didn't keep that symmetry."]}, "run_times": {"this_property": ["r²SCAN+U single point, 210 runs (spin-polarised): from 53 s (28 atoms, 96 k-points) to 7.9 min (56 atoms, 48 k-points) on 16 vCPUs (AMD EPYC), summing to 8.5 h.", "PBEsol+U single point, 2 runs (28 atoms, 32 k-points, spin-polarised): 19 to 30 s each on 4 vCPUs (AMD EPYC).", "PBEsol+U search for the lowest filling of the orbitals (28 atoms, 15 k-points, spin-polarised, light settings): 2.3 min on 4 vCPUs (AMD EPYC).", "PBEsol+U relaxation, 2 runs (28 atoms, spin-polarised): 23 s (32 k-points, 7 steps) and 38 s (160 k-points, 2 steps) on 16 vCPUs (AMD EPYC).", "PBEsol+U single point with band energies, 2 runs (28 atoms, 160 k-points, spin-polarised): 35 s (bands at 5 k-points) and 65 s (bands at 77 k-points) on 16 vCPUs (AMD EPYC).", "PBEsol+U DFPT permittivity and Born charges with their ground state (28 atoms, 64 k-points, 64-point k-mesh for the field's response in a reduced basis, spin-polarised): 9.0 min on 16 vCPUs (AMD EPYC).", "phonopy, phonon spectrum and thermal properties from given force constants (14 atoms): 13 s on 4 vCPUs (Intel Xeon).", "phonopy, phonon density of states from given force constants (14 atoms): 6 s on 4 vCPUs (Intel Xeon).", "phonopy, phonon dispersion from given force constants (14 atoms): 1 s on 4 vCPUs (Intel Xeon).", "Together these used 140 vCPU-hours."]}}